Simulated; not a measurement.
{"formula": "K2CaCr2O8·2H2O", "space_group": "P-1", "property": "refractive index and optical absorption", "method": {"name": "r²SCAN by independent particles, moved to HSE06's gap, without excitons, local fields, phonons or spin–orbit coupling", "program": "dft", "known_error": "In our tests on 54 crystals with direct gaps over 1.2 eV, it missed the refractive index measured below the gap by 3% on average, while Abbe numbers were about a quarter too high, and absorption near the edge was often only half the measured."}, "notes": ["The chromate ion also absorbs light below this gap, by an excitation within the ion, so the gap is no edge of absorption. The onsets and the Abbe number are then too high, and the index too low.", "The onsets share the error of HSE06's gap. We have no test on chromates, and in our tests on 35 oxides of other early transition metals with wide gaps, HSE06 lay 1.0 eV above the measured edge of absorption on average.", "The remaining notes are on the crystal's structure and ground state.", "In a chromate or an alkali metal's vanadate, the gap in r²SCAN can be too wide, as four were by 15 to 23% in our tests."], "values": {"refractive_index_at_long_wavelengths": 1.81, "electronic_permittivity": 3.28, "refractive_index_at_589_nm": 1.86, "refractive_index_at_589_nm_by_polarisation": {"at 14° from a": 1.84, "at 24° from c": 1.85, "at 21° from b": 1.89}, "birefringence_at_long_wavelengths": 0.047, "birefringence_at_589_nm": 0.049, "abbe_number": 20, "onset_of_direct_absorption_at_1_per_μm_eV": 4.55, "onset_above_band_gap_eV": 0.05, "onset_of_direct_absorption_at_10_per_μm_eV": 4.61, "direct_absorption_at_589_nm_per_μm": 0, "efficiency_of_an_ideal_solar_cell_0.5_μm_thick_by_direct_absorption_percent": 0.0}, "structure": {"cell": {"a": 5.95, "b": 6.484, "c": 7.652, "alpha": 109.68, "beta": 95.81, "gamma": 109.93}, "sites": [["K", "2i", 0.358, 0.707, 0.2406], ["Ca", "1a", 0, 0, 0], ["Cr", "2i", 0.3239, 0.6492, 0.7561], ["O", "2i", 0.0666, 0.9669, 0.2918], ["O", "2i", 0.1115, 0.6752, 0.8758], ["O", "2i", 0.2427, 0.3657, 0.6166], ["O", "2i", 0.358, 0.8091, 0.6312], ["O", "2i", 0.4134, 0.2646, 0.0888], ["H", "2i", 0.0537, 0.1516, 0.6739], ["H", "2i", 0.1336, 0.1193, 0.4043]], "relaxed_in": "r²SCAN", "starting_structure": "a calculated one from the Open Quantum Materials Database"}, "ground_state": {"method": "r²SCAN", "program": "dft", "energy_above_hull_meV_per_atom": 0, "magnetic_order": "none"}, "notes_on_the_results": {"notes": ["Every transition is moved up by 1.18 eV, which makes the least direct gap 4.52 eV, as in HSE06. That is also its band gap, to within 0.02 eV.", "The transition across r²SCAN's least direct gap, at Γ, is forbidden or nearly so: its Kane energy 2|p|²/m is under 0.01 eV. No transition at that point up to 3.0 eV higher has a mean Kane energy of 1 eV. But absorption is strong just above that gap, so the transition across the least direct gap doesn't describe the edge.", "The polarisations' onsets lie close together: their spread, from where one reaches 1 per μm to where all do, is 0.04 eV.", "Up to 12 eV, the mean ε₂, smoothed by 0.1 eV, has 6 peaks, of which the lowest in energy and the most prominent are 7.0 at 4.9 eV, 3.3 at 6.7 eV, 5.3 at 8.5 eV and 3.0 at 9.6 eV."]}, "run_times": {"this_property": ["HSE06 single point with band energies (19 atoms, 24 k-points, bands at 6 k-points): 20 s on 16 vCPUs (Intel Xeon).", "r²SCAN single point with independent-particle optics (19 atoms, 80 k-points, 131 bands, k·p interpolation between the k-points): 73 s on 16 vCPUs (Intel Xeon).", "r²SCAN single point with independent-particle optics (19 atoms, 80 k-points, 1 k-point for the optics, 45 empty bands): 10 s on 16 vCPUs (AMD EPYC).", "Together these used 27 vCPU-minutes."]}}